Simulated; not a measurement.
{"formula": "Mg3Se2S", "space_group": "Cc", "property": "point defect", "of": {"defect": "F on S's site"}, "method": {"name": "r²SCAN+rVV10 supercell at one k-point, searched from several starting structures in PBEsol, corrected for its size, and set against HSE06's band edges", "program": "VASP 6.6.1, with our DFT code for the band edges and the permittivity, and pydefect 0.10.1 for the correction", "known_error": "Twenty donors' levels were 0.15 eV from measured ones on average, but the seven deeper than 0.1 eV were 0.4 off and the worst 1.4; formation energies were 0.5 eV off for Schottky and Frenkel pairs, nearly all in halides, and a like calculation of neutral oxygen vacancies was 0.8 eV off."}, "notes": ["Charges from +1 to −1 were calculated, in a supercell of 48 atoms whose images lie 10.9 Å apart. There, at one mean-value k-point, away from Γ, VASP relaxed twelve defect structures with PBEsol, and then, with r²SCAN+rVV10, the best at each charge that the defect held. A relaxation stops, often at its first step in the second functional, once it is predicted to gain under 4 meV more in the first or 8 meV in the second, and that gain is counted. One that runs out of steps may have up to 50 meV left. The size correction (after Kumagai and Oba) uses a static permittivity of 6.5.", "The remaining notes are on the crystal's structure and ground state.", "The gap in r²SCAN+rVV10 is typically 20 to 30% too narrow, by our tests."], "caution": "Some of these results are doubtful; see the notes after them.", "structure": {"cell": {"a": 7.143, "b": 12.379, "c": 7.138, "beta": 109.4}, "sites": [["Mg", "4a", 0, 0.0774, 0], ["Mg", "4a", 0.0032, 0.2436, 0.5133], ["Mg", "4a", 0.0176, 0.4162, 0.0138], ["Se", "4a", 0.3811, 0.0839, 0.1337], ["Se", "4a", 0.3824, 0.2525, 0.6336], ["S", "4a", 0.3818, 0.4186, 0.1342]], "relaxed_in": "r²SCAN+rVV10", "starting_structure": "a calculated one from the Alexandria database"}, "values": {"host_band_gap_eV": 3.85, "stable_charges": [1, 0, -1], "transition_levels": [{"charges": "+1/0", "above_valence_band_eV": 3.06, "below_conduction_band_eV": 0.79}, {"charges": "0/-1", "above_valence_band_eV": 3.51, "below_conduction_band_eV": 0.34}], "formation_energy_with_fermi_level_at_valence_band_top_eV": {"+1": -1.13, "0": 1.93, "-1": 5.44}, "formation_energy_with_fermi_level_in_mid_gap_eV": 0.8, "growth_for_these_energies": {"favours_the_defect": "most", "chemical_potentials_from_elements_at_0_K_eV": {"F": -5.81, "S": -3.4}, "in_equilibrium_with": ["the phases into which the crystal would decompose, in its place", "elemental Mg", "solid MgS from the Materials Project", "solid MgF₂ from the Materials Project"]}, "unpaired_electrons": {"+1": 0, "0": 1, "-1": 0}, "capture_of_a_carrier": {"charge_before": 0, "captures": "hole", "zero_phonon_line_eV": 3.06, "relaxation_energy_eV": 0.85, "mean_phonon_energy_meV": 30, "huang_rhys_factor": 28.2, "classical_barrier_to_nonradiative_capture_eV": 1.42, "emission_peak_if_radiative_eV": 2.2, "emission_width_at_300_K_eV": 0.52}}, "ground_state": {"method": "r²SCAN+rVV10", "program": "our DFT code", "energy_above_hull_meV_per_atom": 39, "magnetic_order": "none"}, "notes_on_the_results": {"notes": ["Aligned by the mean electrostatic potential, HSE06's valence-band top lies 0.36 eV below r²SCAN+rVV10's, and its conduction-band bottom 0.03 eV above r²SCAN+rVV10's, whose gap is 3.46 eV with the supercell's settings. Unless it is said below, a deep level stays put while those edges move, so its depth changes by that edge's shift.", "At a charge of +1, it has 3 Mg at 2.12 to 2.15 Å, where S had 4 Mg at 2.46 Å (of which 1 Mg is now 3.92 Å away), and lies 0.6 Å off the site, and one Mg atom has moved 0.8 Å away from the defect's site. At a charge of 0, with one unpaired electron and 35% of the atoms' spin on one Mg and one F, it has 3 Mg at 2.07 to 2.10 Å, where S had 4 Mg at 2.46 Å (of which 1 Mg is now 3.39 Å away), and lies 0.8 Å off the site. At a charge of −1, it has 3 Mg at 1.96 to 2.13 Å, where S had 4 Mg at 2.46 Å (of which 1 Mg is now 3.40 Å away), and lies 1.2 Å off the site.", "These energies put the crystal 39 meV per atom above its competing phases of other formulas, so it is taken as level with them, which narrows the chemical potentials' range or fixes them.", "At a charge of 0 the defect can capture a hole from the valence-band top, which frees 3.06 eV. The atoms then move, by 4.4 amu^½ Å in mass-weighted distance, and give 0.85 eV to phonons, so the emission peaks at 2.20 eV. Of that relaxation, 0.18 eV is the correction for the cell's size, mostly for the ions' polarisation beyond it. The motion and its forces are only those within the cell. By the forces that set off that motion, the phonons' mean energy is 30 meV, and so the Huang–Rhys factor is 28. That makes the band 0.38 eV wide at half its height in the cold, and 0.52 eV at 300 K. The two states' parabolas cross 1.4 eV up, which is the classical barrier to capture without light. Any error in HSE06's gap passes into these energies. Stiff modes rule the phonons' mean energy, so the Huang–Rhys factor is a lower bound. The hole is taken from its band's edge, though by this method it first traps itself in this crystal, by perhaps 0.17 eV, which would lower the zero-phonon line by as much. In our tests in GaN, this method's emission peaks were 0.15 to 0.9 eV too low.", "F₂ is taken as no richer than at 1000 K and 1 bar, and all else is at 0 K. With the Fermi level less than 1.13 eV above the valence-band top its energy is below zero, so it would form until it had pushed the Fermi level back.", "Only the nearest neighbours are listed, so longer bonds may be left out. HSE06 often makes so wide a gap too narrow, by a few tenths of an eV or, in the widest, by over 2 eV, so levels may lie further from one edge or both than is given, and one just inside the true gap may be missed. The edges' error also passes into the formation energies of charged states, and of those with a shallow or localised carrier."]}, "run_times": {"this_property": ["Our DFT code, r²SCAN single point (12 atoms, 36 k-points): 11 s on 4 vCPUs (Intel Xeon Platinum 8488C).", "Our DFT code, r²SCAN single point (12 atoms, 135 k-points): 3 s on one H100 GPU.", "Our DFT code, r²SCAN single point with band energies, 3 runs (12 atoms): from 11 s (36 k-points, bands at 13 k-points) to 34 s (36 k-points, bands at 78 k-points) on 4 vCPUs, summing to 62 s.", "Our DFT code, HSE06 single point with band energies (12 atoms, 3×3×3 k-mesh, bands at 3 k-points): 65 s on 16 vCPUs (AMD EPYC).", "Our DFT code, r²SCAN DFPT Γ-point phonons, permittivity and Born charges with their ground state (12 atoms, 36 k-points, further k-points of its own for the field's response): 52 s on 16 vCPUs (AMD EPYC).", "pydefect, finite-size charge corrections, 12 runs: 2 to 3 s each on 4 vCPUs (AMD EPYC), summing to 28 s.", "Its runs, timed or not, include those on the perfect crystal, and any on an element, but not those behind its hull of competing phases."]}}